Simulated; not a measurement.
{"formula": "Nb2Se", "space_group": "P4/nmm", "property": "orbital make-up of the electronic states", "method": {"name": "r²SCAN+rVV10, with Löwdin's projections of the states", "program": "our DFT code", "known_error": "In our tests on 61 crystals, our DFT code and VASP agreed within 0.05 eV on a centre and 1 point on a share nine times in ten, but another choice of orbitals often changes a share by 10 to 60% of itself, and typically moves a centre by 0.1 eV, or by 0.3 for an early metal's d and 0.7 for a metal's p."}, "notes": ["Our DFT code projects the states on free atoms' orbitals, made orthogonal by Löwdin's method, and our own script averages over energy, so counts and shares are approximate.", "A shell's centre is the mean energy of the middle 80% of its filled states, over all its element's atoms, and its marks are the means around their 10% and 90% points. Its count includes its share of the bonds, so a formally empty shell has one too.", "Energies are from the Fermi level, and states are counted down to −17 eV. A shell may have gaps between its marks, so its centre is a mean and needn't be a level. Weight in a distant band can pull a mark far out, and the centre too.", "Densities of states are of both spins, and are converged to about 5%, except beside narrow peaks and in dips. Those at the Fermi level are averaged over about 0.1 eV, so beside a steep edge they take in its tail.", "The rest of the states lies in shells that aren't named, such as most elements' outer s, or in no orbital, as between the atoms. Most metals' empty p shells aren't projected on, so their neighbours' counts and shares take in part of that weight.", "These states are calculated without spin–orbit coupling, which would split Se 4p."], "caution": "The crystal's structure or ground state is in some doubt; see the notes after the results.", "values": {"filled_shells": {"Nb 4d": {"electrons_per_atom": 4.2, "centre_eV": -2.38, "lower_mark_eV": -5.3, "upper_mark_eV": -0.7}, "Se 4p": {"electrons_per_atom": 4.3, "centre_eV": -4.76, "lower_mark_eV": -6.5, "upper_mark_eV": -2.3}}, "states_at_the_fermi_level_per_eV_per_atom": 0.61, "mean_states_per_eV_per_atom_in_ranges_from_the_fermi_level": {"−1.5 to 0 eV": 0.64, "−0.3 to 0 eV": 0.41, "0 to 0.3 eV": 0.71, "0 to 1.5 eV": 0.69}, "shares_at_the_fermi_level_percent": {"Nb 4d": 87, "Se 4p": 7, "the rest": 5}, "states_at_the_fermi_level_per_eV_per_atom_of_its_element": {"Nb 4d": 0.8, "Se 4p": 0.14}}, "structure": {"origin_choice": 2, "cell": {"a": 3.389, "c": 9.931}, "sites": [["Nb", "2c", 0.25, 0.25, 0.076], ["Nb", "2c", 0.25, 0.25, 0.7565], ["Se", "2c", 0.25, 0.25, 0.3606]], "relaxed_in": "r²SCAN+rVV10", "starting_structure": "a calculated one from the Alexandria database"}, "ground_state": {"method": "r²SCAN+rVV10", "program": "our DFT code", "energy_above_hull_meV_per_atom": 7, "magnetic_order": "none"}, "notes_on_the_results": {"notes": ["Within 1.5 eV of the Fermi level the density of states, per eV and atom and averaged over about 0.1 eV, is highest (1.03) at −1.05 eV. It stays above half of that from −2.33 to −0.73 eV. Within 1.5 eV of the Fermi level it is lowest (0.32) at −0.25 eV.", "The remaining notes are on the crystal's structure and ground state.", "The crystal lies 7 meV per atom above another structure of this formula, a measured one (COD 2106860) in space group C2/m."]}, "run_times": {"this_property": ["Our DFT code, r²SCAN+rVV10 single point with density of states (6 atoms, 484 k-points, 2,527-point k-mesh for the density of states): 9 s on 16 vCPUs (AMD EPYC)."]}}